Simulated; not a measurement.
{"formula": "Ba3CaPt", "space_group": "Pm-3m", "property": "plasma frequency and Fermi velocity", "method": {"name": "r²SCAN", "program": "The DFT code and BoltzTraP2 26.3.1", "known_error": "In our tests on 28 metals, its plasma frequencies missed the measured ones by 13% in the median and were mostly too high, most of all in the magnets Fe and FeSn, at 1.7 and 2.6 times the measured."}, "notes": ["BoltzTraP2 interpolated the bands from 44 irreducible k-points. The sums over the Fermi surface are at 300 K, without spin–orbit coupling. The plasma frequency is Drude's, unscreened. All electrons are taken to have one mean free path λ, which isn't calculated. Correlations that make electrons heavier are left out."], "values": {"plasma_frequency_eV": 2.63, "rms_fermi_velocity_1e5_m_per_s": 4.61, "resistivity_times_mean_free_path_1e-16_ohm_m2": 33.4}, "structure": {"cell": {"a": 6.285}, "sites": [["Ba", "3c", 0, 0.5, 0.5], ["Ca", "1a", 0, 0, 0], ["Pt", "1b", 0.5, 0.5, 0.5]], "relaxed_in": "r²SCAN", "starting_structure": "a calculated one from the Alexandria database"}, "ground_state": {"method": "r²SCAN", "program": "dft", "energy_above_hull_meV_per_atom": 62, "magnetic_order": "none"}, "notes_on_the_results": {"notes": ["On their own k-mesh, these sums have 0.62 states per eV and atom at the Fermi level."]}, "run_times": {"this_property": ["r²SCAN single point with band energies, 2 runs (5 atoms, 256 k-points): 15 s (bands at 28 k-points) and 18 s (bands at 44 k-points) on 4 vCPUs (Intel Xeon).", "r²SCAN single point with band energies (5 atoms, 256 k-points, bands at 320 k-points): 11 s on 16 vCPUs (Intel Xeon).", "BoltzTraP2, band interpolation and Boltzmann transport, 2 runs (5 atoms, 4 bands): 3 s (28 irreducible k-points) and 3 s (44 irreducible k-points) on 4 vCPUs (AMD EPYC).", "Together these used 5.5 vCPU-minutes."]}}